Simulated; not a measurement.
{"formula": "Y3InB", "space_group": "Pm-3m", "property": "Bader charges", "method": {"name": "r²SCAN, with Bader's analysis of the density", "program": "our DFT code", "known_error": "In our tests on over 100 crystals, our DFT code's and VASP's mean charges of an element differed by 0.01 e in the median, and by about 0.3 e at most, in perchlorates, where our DFT code's match a calculation with all the electrons."}, "notes": ["A Bader charge is not an oxidation state: in a salt it's usually smaller, and in an alloy it also counts how the atoms share the space.", "Our own script averages the atoms' charges, and gives any maximum of the density on a bond between two like atoms of a non-metal or metalloid to those atoms.", "Electrons between the atoms, as in an electride, count as an atom's unless the density has a maximum there."], "structure": {"cell": {"a": 5.049}, "sites": [["Y", "3c", 0, 0.5, 0.5], ["In", "1a", 0, 0, 0], ["B", "1b", 0.5, 0.5, 0.5]], "relaxed_in": "r²SCAN", "starting_structure": "a calculated one from the Alexandria database"}, "values": {"mean_charges_e": {"Y": 1.54, "In": -2.24, "B": -2.37}, "mean_basin_volumes_Å3": {"Y": 18.4, "In": 50.1, "B": 23.4}}, "ground_state": {"method": "r²SCAN", "program": "our DFT code", "energy_above_hull_meV_per_atom": 83, "magnetic_order": "none"}, "run_times": {"this_property": ["Our DFT code, r²SCAN single point with Bader charges (5 atoms, 686 k-points): 15 s on 4 vCPUs (Intel Xeon)."]}}